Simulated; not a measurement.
{"formula": "SnTe", "space_group": "Fm-3m", "property": "a first look at the phonon spectrum and its stability", "method": {"name": "harmonic phonons in a learned potential, starting from the crystal as relaxed in r²SCAN+rVV10", "program": "the learned potential PET-OMAD", "settings": {"potential": "PET-OMAD"}, "run_in": "PET-OMAD", "by_quantity": ["standard entropy: PET-OMAD, harmonic, on a structure that the potential relaxed and DFT didn't, at 298 K", "heat capacity: PET-OMAD, harmonic, at constant volume, on a structure that the potential relaxed and DFT didn't, at 298 K", "highest phonon at Γ without LO–TO splitting: PET-OMAD, harmonic, on a structure that the potential relaxed and DFT didn't"], "in_general": "The potential, and not DFT, relaxes the crystal. Force constants come from moving each atom in a supercell. A potential has no electric fields or spins, so the LO–TO splitting is missing. In PET-MAD, 14 of 217 non-magnetic crystals known at room temperature have imaginary modes, and nine in ten of the stable ones' entropies lie within 8% of measured ones (CRC Handbook; Robie and Hemingway, 1995). The potential gives the forces, and no DFT is run. Our own scripts relax the crystal, and find the force constants and frequencies at the calculated wavevectors. phonopy interpolates, and the scripts sum over its modes."}, "notes": ["Dispersion: every mode's frequency in cm⁻¹ along three lines from Γ, in the reciprocal axes of the conventional cell, up to the wave that doubles the primitive cell. A point with * is interpolated."], "structure": {"cell": {"a": 6.33}, "sites": [["Sn", "4a", 0, 0, 0], ["Te", "4b", 0.5, 0.5, 0.5]], "relaxed_in": "r²SCAN+rVV10", "starting_structure": "a measured one from the Crystallography Open Database"}, "values": {"has_no_imaginary_phonon_by_a_learned_potential": true, "lowest_optical_phonon_at_Γ_(negative_if_imaginary)_by_a_learned_potential_in_cm⁻¹": 31, "highest_phonon_at_Γ_without_the_LO_shift_by_a_learned_potential_in_cm⁻¹": 31, "lowest_phonon_among_the_waves_that_double_the_cell_(negative_if_imaginary)_by_a_learned_potential_in_cm⁻¹": 34, "most_imaginary_phonon_(negative_or_0_if_there_is_none)_by_a_learned_potential_in_cm⁻¹": 0, "top_of_the_phonon_spectrum_by_a_learned_potential_in_cm⁻¹": 137, "mean_phonon_frequency_by_a_learned_potential_in_cm⁻¹": 79, "ratio_of_the_lowest_phonon_gap's_upper_edge_to_its_lower_(1_if_there_is_no_gap)_by_a_learned_potential": 1, "zero-point_energy_by_a_learned_potential_in_meV_per_atom": 14.8, "vibrational_entropy_at_298_K_by_a_learned_potential_in_J/(K·mol_of_atoms)": 50.7, "harmonic_heat_capacity_at_298_K_by_a_learned_potential_in_J/(K·mol_of_atoms)": 24.6}, "notes_on_the_results": {"notes": ["Harmonic phonons in the learned potential PET-OMAD, which learned PBEsol, from moving each atom in a supercell at least 21 Å across. The potential itself relaxed the crystal, to 30.97 Å³ per atom, and every value here is for that structure, which DFT didn't relax. The potential has no electric fields, so a polar insulator's LO–TO splitting is missing, and the top of its spectrum may be too low.", "Stability: no mode is imaginary at the wavevectors that were calculated, and the interpolation finds none between them, though it can miss a weak instability to a uniform strain.", "At Γ the optical modes are at 31 (×3) cm⁻¹. The whole spectrum's top is 137 cm⁻¹.", "On the zone's boundary, where a wave doubles the cell, the lowest mode at each point is 34 cm⁻¹ at X and 82 cm⁻¹ at L. The softest has 60% of its kinetic energy on Sn and 40% on Te, and moves the atoms mostly across the wavevector. Sn moves furthest.", "The spectrum has no gap wider than 6 cm⁻¹.", "The mean frequency is 79 cm⁻¹. By element it is 79 for Sn and 80 for Te. At 298 K the root-mean-square displacement along one axis is 0.128 Å for Sn and 0.119 Å for Te.", "The zero-point energy is 14.8 meV per atom, and the vibrational free energy, with it, is −78 meV per atom at 298 K, −267 at 600 K and −578 at 1000 K. At 298 K the entropy is 50.7 and the heat capacity at constant volume 24.6 J/(K·mol of atoms), which is 99% of 3R. These leave out anharmonicity, thermal expansion and any part of the electrons or spins.", "Along (ζ, 0, 0), ζ = 0: 0 (×3), 31 (×3); ζ = 1/4*: 19 (×2), 46 (×2), 53, 115; ζ = 1/2: 27 (×2), 60 (×2), 92, 104; ζ = 3/4*: 32 (×2), 68 (×2), 69, 98; ζ = 1: 34 (×2), 49, 70 (×2), 78.", "Along (ζ, ζ, 0), ζ = 0: as above; ζ = 1/4: 21, 48, 53, 59, 101, 129; ζ = 1/2: 38, 74, 80, 95, 99, 116; ζ = 3/4: 47, 58, 67, 79, 98, 110; ζ = 1: 34 (×2), 49, 70 (×2), 78.", "Along (ζ, ζ, ζ), ζ = 0: as above; ζ = 1/8*: 28 (×2), 33, 68 (×2), 93; ζ = 1/4*: 51 (×2), 60, 102 (×2), 134; ζ = 3/8*: 70 (×2), 84, 106 (×2), 134; ζ = 1/2: 82 (×2), 95, 99 (×2), 128."]}, "run_times": {"this_calculation": ["The learned potential PET-OMAD, relaxation, and finite-displacement phonons in a supercell (256 atoms, 12 displacements): 20 s on 4 vCPUs (AMD EPYC).", "phonopy, phonon spectrum and thermal properties from given force constants (2 atoms): 1 s on 4 vCPUs (Intel Xeon).", "phonopy, phonon dispersion from given force constants (2 atoms): 1 s on 4 vCPUs (Intel Xeon).", "Together these used 88 vCPU-seconds."]}}